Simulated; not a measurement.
{"formula": "AgPS3", "space_group": "C2/m", "property": "large polarons", "method": {"name": "r²SCAN, by Fröhlich's model and Feynman's solution of it, from the band masses, the Born charges and the vibrations at Γ", "program": "dft", "known_error": "In our tests on six simple semiconductors and halides, the electrons' coupling lay within 20% of the value that follows from measurements in five (listed by Devreese, arXiv:cond-mat/0004497) and was half of it in CuCl (whose measured phonon we took from memory), and holes, edges of d or f bands and compounds of Pb, Bi or Po weren't tested."}, "notes": ["Masses are in electron masses, at the polar phonons' energy from each band edge, and α is the Fröhlich coupling. The model leaves out short-range forces, which can trap a carrier whatever its α.", "Here k is in the reciprocal vectors of the cell that is given.", "The remaining notes are on the crystal's structure and ground state.", "r²SCAN puts Cu's and Ag's filled d levels too high, so such a compound's gap is typically 0.6 to 1.1 eV too narrow, and can close."], "caution": "The crystal's structure or ground state is in some doubt; see the notes after the results.", "structure": {"cell": {"a": 11.604, "b": 7.022, "c": 7.064, "beta": 129.31}, "sites": [["Ag", "4g", 0, 0.23, 0], ["P", "4i", 0.1523, 0, 0.5886], ["S", "4h", 0, 0.2215, 0.5], ["S", "4i", 0.2, 0, 0.3601], ["S", "4i", 0.3227, 0, 0.9469]], "relaxed_in": "r²SCAN", "starting_structure": "a measured one from the Crystallography Open Database"}, "values": {"electron_frohlich_coupling": 1.64, "electron_polaron_binding_meV": 45, "electron_polaron_mass_m_e": 2.0, "hole_frohlich_coupling": null, "hole_polaron_binding_meV": null, "hole_polaron_mass_m_e": null, "mean_longitudinal_polar_phonon_meV": 27}, "ground_state": {"method": "r²SCAN", "program": "dft", "energy_above_hull_meV_per_atom": 6, "magnetic_order": "none"}, "notes_on_the_results": {"notes": ["ε∞ is 5.71 and ε₀ is 8.40, and 1/ε∞ − 1/ε₀, as a mean over directions, is 0.0542. The longitudinal polar modes that screen most lie between 11 and 77 meV. One mean stands for them only roughly.", "Electrons, at the zone-boundary point k = (0, 0, 0.5): the conductivity mass is 1.4, and α uses ⟨√m⟩² = 1.5. Summed over the polar modes, α is 1.64, and with a mean phonon of 27 meV the length √(ħ/2mω) is 9.7 Å. The polaron is bound by 45.0 meV, and its mass is 2.0.", "Holes, at a point near k = (0.44, 0.22, −0.24): the conductivity mass is 1.6, and α uses ⟨√m⟩² = 1.8. Summed over the polar modes, α is 1.76, and with a mean phonon of 26 meV the length √(ħ/2mω) is 9.1 Å. The polaron is bound by 47.6 meV, and its mass is 2.3. By direction and band, the masses run from about 1.1 to 3.9 or more, so one mass stands for them only roughly. None of these numbers for the holes counts as a value, since in r²SCAN another valley at a point near k = (0, 0.39, 0), or a flat stretch of the band, lies within 0.05 eV of their edge, and the model leaves that out.", "The remaining notes are on the crystal's structure and ground state.", "Its volume ends 5% larger than in the measured structure from which it began, which is beyond the usual error."]}, "run_times": {"this_property": ["r²SCAN DFPT Γ-point phonons, permittivity and Born charges with their ground state (10 atoms, 4×4×4 k-mesh, 4×4×4 k-mesh for the density and further k-points of its own for the field's response): 23 s on 16 vCPUs (AMD EPYC).", "r²SCAN single point with band energies, 2 runs (10 atoms, 48 k-points): 5 s (bands at 105 k-points) and 15 s (bands at 393 k-points) on 16 vCPUs.", "r²SCAN single point with band energies, 3 runs (10 atoms, 48 k-points): from 7 s (bands at 1 k-point) to 9 s (bands at 15 k-points) on 4 vCPUs (AMD EPYC), summing to 24 s.", "Together these used 13 vCPU-minutes."]}}